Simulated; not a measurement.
{"formula": "Ra2EuUO6", "space_group": "P2_1/c", "property": "magnetic ground state among collinear orders", "method": {"name": "r²SCAN", "program": "dft", "known_error": "On compounds of Ce, Yb and the actinides in our tests, it told rightly whether a magnet has a net moment or is an antiferromagnet in 29 of 41, and gave moments to 30 of 43 that have no magnetic order."}, "notes": ["The moments are spins alone, and a site's is that within a sphere whose radius is about 0.4 of its atom's shortest bond.", "A label such as O1 counts that element's sites, in the structure's order.", "The values with spin–orbit coupling rest on a further run, with no atom moved and the spins started along c. All the others leave it out.", "The polarisation is averaged over about 0.1 eV.", "The crystal's structure is within 0.1 Å of space group C2/m.", "Nearly all the compounds of Ra from which the hull is built are copies of like elements' compounds, so a missing competing phase is likelier than usual.", "r²SCAN can make the volume of a compound of divalent Eu 5% too small. It also binds trivalent Eu too weakly, by about 0.6 eV for each Eu atom beyond its usual error, in our test against measurement.", "A partly filled 5f shell has several states in r²SCAN, and a calculation can end in one that is up to 0.1 eV per atom above the lowest, with another gap and another ranking of the magnetic orders.", "The moments on uranium are the spins alone, without the orbital moment, which opposes the spin and is usually as large or larger. The real moments on uranium, and their order, may be quite different, or they may vanish.", "r²SCAN can give a metal moments that are too large, or that the real one lacks, and can choose the wrong order."], "caution": "Some of these results are doubtful; see the notes after them.", "structure": {"cell": {"a": 6.332, "b": 6.268, "c": 10.877, "beta": 125.44}, "sites": [["Ra", "4e", 0.2546, 0.0039, 0.7506], ["Eu", "2a", 0, 0, 0], ["U", "2d", 0.5, 0, 0.5], ["O", "4e", 0.2033, 0.0047, 0.2635], ["O", "4e", 0.2909, 0.7338, 0.0315], ["O", "4e", 0.3026, 0.2563, 0.0339]], "relaxed_in": "r²SCAN", "starting_structure": "a guess, made by putting other elements into another crystal's structure, with its cell estimated from like compounds, by learned potentials and a fit to DFT's volumes"}, "values": {"magnetic_order": "ferromagnetic", "kind_of_order_is_decided_in_this_method": false, "net_moment_μB_per_formula_unit": 7.0, "magnetisation_T": 0.46, "site_moments_μB": {"Eu": 6.21, "U": 0.58, "O1": -0.03, "O2": -0.03, "O3": -0.03}, "spin_polarisation_at_fermi_level_percent": 100, "whole_band_gap_of_the_insulating_spin_eV": 3.75, "with_spin_orbit": {"sizes_of_spin_moments_μB": {"Eu": 6.18, "U": 0.52}, "net_spin_moment_μB_per_formula_unit": 6.92}, "without_it_on_the_same_k_points": {"sizes_of_spin_moments_μB": {"Eu": 6.21, "U": 0.58}, "net_spin_moment_μB_per_formula_unit": 7.0}, "list_of_orders": [{"order": "spins opposed in 4/5 of the U–U pairs at 6.28 Å, half of the Eu–U pairs at 4.43 Å and half at 4.46 Å", "energy_meV_per_magnetic_atom": -0.7}, {"order": "spins opposed in 2/5 of the U–U pairs at 6.28 Å, half of the Eu–U pairs at 4.43 Å and none at 4.46 Å", "energy_meV_per_magnetic_atom": -0.6}, {"order": "spins opposed in 4/5 of the U–U pairs at 6.28 Å, none of the Eu–U pairs at 4.43 Å and all at 4.46 Å", "energy_meV_per_magnetic_atom": -0.5}, {"order": "Eu opposed to U (spins opposed in none of the U–U pairs at 6.28 Å, all of the Eu–U pairs at 4.43 Å and all at 4.46 Å)", "energy_meV_per_magnetic_atom": -0.4}, {"order": "parallel spins", "energy_meV_per_magnetic_atom": 0}]}, "ground_state": {"method": "r²SCAN", "program": "dft", "energy_above_hull_meV_per_atom": 0}, "notes_on_the_results": {"notes": ["By their coarse meshes of k-points, the list's energies can be several meV off.", "One compound that might be among its lowest competing phases, Ra₁₇U₁₁O₄₂ (structure by analogy, space group P-1, with 70 atoms in its primitive cell), went uncalculated, so the energy above the hull may be too low.", "Its Eu has a moment of about 6 μB, which marks it as trivalent, or nearly so. The real trivalent ion has no moment in its ground state, since its orbital moment, which is left out here, cancels its spin. r²SCAN also puts its one empty majority-spin 4f level at or just above the Fermi level, which closes any real gap or makes it far too narrow.", "The magnetic order is undecided, since the lowest states are too close to rank with confidence. One of them has a net moment of 6.3 μB per formula unit, and the values are for another.", "This is the lowest state found from 19 collinear starts. The list's distances and energies, per Eu or U atom, are from rougher runs with fewer k-points, on the structure relaxed from parallel spins. With the two compared states relaxed and with the full k-points, the best other state lies 0.2 meV per Eu or U atom higher. The list leaves out further states, from −0.4 up.", "It is a half-metal, with its gap in the minority spin. r²SCAN puts europium's filled 4f states too high, which often closes a gap, and then makes its magnetic order and spin polarisation unreliable. In that functional the crystal's electrons nearly fill whole bands, so the real one may well be a semiconductor. r²SCAN puts the filled 5f levels of uranium too high and the empty ones too low, which can close a gap, and then makes its magnetic order and spin polarisation unreliable. Such salts are usually insulators, so the real crystal may well have a gap."]}}